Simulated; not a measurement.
{"material": "rutile TiO₂ with 1 Ge for Ti in 8 formula units, as a (001) film at 0% biaxial strain", "wanted": "its permittivity, soft modes and gap, as a capacitor's dielectric", "series": ["rutile TiO₂ with 1 M for Ti in 8 formula units, as a (001) film at 0% biaxial strain: M changes", "rutile TiO₂ with 1 Ge for Ti in 8 formula units, as a (hkl) film at 0% biaxial strain: the film's plane changes", "rutile TiO₂ with 1 Ge for Ti in 8 formula units, as a (001) film under biaxial strain: the strain changes"], "method": "Plane-wave PAW DFT in VASP 6.6.1 (a patched build, r10), at 0 K and without spin, in a neutral periodic cell, Ti₇GeO₁₆. It has a cutoff of 600 eV, mostly the GW potentials, a correction for Pulay stress, and 16 k-points, moved a quarter of a step off Γ. The learned potential PET-MAD searched for distortions from 33 shaken starts, and PBEsol relaxed its lowest 2 minima and went on from the lowest. Each functional relaxed the atoms and the lattice itself, and went on downhill wherever a vibration at Γ was unstable, alone or with a strain, whose stiffness was taken from the learned potential. So only distortions with this cell's period were tried. The film is a bulk cell with no surfaces, which can stretch and shear out of its plane. Its strain is counted from the stress-free cell's lattice in the same functional, with the shear that its dopants' order gives it, and is positive in tension. Force constants are by central differences: along all 69 directions in PBEsol, and along the soft and polar ones (12 in r²SCAN+rVV10 and 15 in the LDA) in the others, with PBEsol's between the rest. Optical permittivities and Born charges are by perturbation theory, which VASP doesn't have for meta-GGAs. So each permittivity that is labelled r²SCAN+rVV10 has that functional's structure and forces, but PBEsol's optical part and Born charges on that structure. For fields of 1 MV/cm, the atoms are relaxed at fixed strain under the field's forces on their zero-field Born charges, with the symmetry that the field leaves. Gaps are on a finer mesh through Γ. A hybrid's is for the r²SCAN+rVV10 structure, as PBEsol's gap there plus the hybrid's change from it on a coarse mesh. The dielectric-dependent hybrid is PBE0 with its share of exact exchange set to 1 over PBEsol's mean optical permittivity there. In r²SCAN+rVV10 the force on an atom of Ge has a numerical ripple as it crosses the real-space grid. That was measured by sliding the whole crystal rigidly, at one k-point, and taken off the force constants, though some of it remains in the structure and in the values in a field. ", "definitions": "Permittivities are relative and at fixed strain, for one domain with classical ions at 0 K, and have no part from moving walls, hopping defects or carriers. a, b and c are the conventional axes of the ideal rutile structure, as this cell deforms them. Where it shears them, values along a, b and c are along the three perpendicular directions that lie nearest to them. A mean is a third of the trace. A numerical range is for every force constant being 0.1 eV/Å² stiffer or softer, and a permittivity is given as over a value where a direction that carries a dipole is too flat to resolve. The permittivity between two fields is the change in electric displacement over the change in field, each applied to the relaxed cell. An axis's soft mode is the lowest transverse vibration that gives at least a tenth of the ions' permittivity along it, or else the one that gives most. Where several give about a tenth, a slight change in the forces can change which that is. Even with no strain, a film's plane can split equal vibrations, and so their share. A negative frequency is an imaginary one. A polar distortion is one that allows a polarisation which the ions on their ideal sites wouldn't, and may be only a dopant's off-centring. Shifts are from the nearest ideal sites, less the anions' mean shift. Their polarisation has no part from the electrons, and includes that of the atoms that move around a dopant or vacancy, which isn't ferroelectricity. Space groups hold within 0.012 Å, and coordinations are Hoppe's effective ones. A cell's framework is the bonds of the cations on Ti's sites, up to 1.3 times each one's mean length. The cell counts as its phase while it keeps most of the ideal framework's bonds, gains few others, and keeps roughly its shape, so it may be tilted, distorted, or rebuilt around a dopant.", "known_errors": ["Against measurements, where the first method is judged by marks that were set beforehand. In these checks alone, a cell with any polar distortion counts as having a 1/ε of 0, since none of the measured crystals is ferroelectric.", "1/ε of rutile, anatase, SnO₂ and GeO₂ at room temperature, in r²SCAN+rVV10, PBEsol and the LDA: 7 values are off by a mean 27%, 31% and 21%, or with signs −23%, −31% and −19% (mark 20%). That misses.", "1/ε of rutile, titanates and BaZrO₃ under 50 K, in r²SCAN+rVV10, PBEsol and the LDA: 6 values are off by a mean 32%, 49% and 31%, or with signs −27%, −49% and −2.7% (mark 20%). That misses.", "1/ε between undoped oxides or their axes, in r²SCAN+rVV10, PBEsol and the LDA: 20 changes are off by 23%, 24% and 26% of their mean size (mark 50%); the sign is right in 20, 20 and 20 of 20 (mark 80%). That passes. Scored again afterwards, with each polar cell's own permittivity: 20 changes are off by 24%, 26% and 26% of their mean size; the sign is right in 20, 19 and 20 of 20.", "1/ε with doping or alloying, in rutile, perovskites and MgO, where Al in rutile has only a sign, in r²SCAN+rVV10, PBEsol and the LDA: 7 changes are off by 132%, 122% and 136% of their mean size (mark 50%); the sign is right in 8, 5 and 7 of 10 (mark 80%). That misses. Scored again afterwards, with each polar cell's own permittivity: 7 changes are off by 62%, 72% and 63% of their mean size; the sign is right in 8, 6 and 7 of 10.", "Anatase's soft mode under strain, with no measurement on strained rutile, in r²SCAN+rVV10, PBEsol and the LDA: 3 changes are off by 113%, 121% and 62% of their mean size (mark 50%); the sign is right in 3, 3 and 3 of 3 (mark 100%). That misses.", "SrTiO₃'s permittivity between ±1 MV/cm at room temperature, from a fit that is probably extrapolated, and which of two directions in rutile a field lowers more, in r²SCAN+rVV10, PBEsol and the LDA: 1 value is off by 39%, 54% and 17%, or with signs 39%, 54% and 17% (mark 30%); the sign is right in 1, 1 and 1 of 1 (mark 100%). That misses.", "Undoped oxides' soft modes at room temperature, in r²SCAN+rVV10, PBEsol and the LDA: 11 values are off by a mean 17%, 27% and 15%, or with signs −14%, −27% and −9% (mark 15%). That misses.", "Lattice constants from rutile to RuO₂, IrO₂ and SnO₂, in r²SCAN+rVV10, PBEsol and the LDA: 6 changes are off by 10%, 17% and 16% of their mean size (mark 20%); the sign is right in 6, 6 and 6 of 6 (mark 100%). That passes.", "Undoped oxides' lattice constants at room temperature, in r²SCAN+rVV10, PBEsol and the LDA: 12 values are off by a mean 0.2%, 0.3% and 1.2%, or with signs −0.2%, −0.3% and −1.2% (mark 0.5%). That passes.", "Undoped oxides' optical permittivity, which for the first method is PBEsol's on its structure, in r²SCAN+rVV10, PBEsol and the LDA: 7 values are off by a mean 15%, 16% and 15%, or with signs 15%, 16% and 15% (mark 10%). That misses.", "Undoped oxides' gaps, mostly optical ones, in HSE06, the dielectric-dependent hybrid, r²SCAN+rVV10, PBEsol and the LDA: 18 values are off by a mean 8%, 6%, 29%, 42% and 40%, or with signs −2.6%, 3.0%, −29%, −42% and −40% (mark 10%); 11 changes are off by 38%, 20%, 38%, 48% and 43% of their mean size (mark 50%); the sign is right in 10, 11, 10, 9 and 10 of 11 (mark 80%). That passes.", "Undoped rutile TiO₂ is much too soft here. Its permittivity in r²SCAN+rVV10 is about 270 along a and 440 along c, against a measured 90 and 167 at room temperature, and 115 and 251 at 4 K (Samara and Peercy). So it probably turns polar too readily with strain or dopants. In PBEsol even the stress-free crystal distorts, by its vibration at (½, ½, ¼), which the real one doesn't.", "A ferroelectric cell's permittivity is that of one frozen domain. So a dopant or strain that makes it more polar can lower it here, and yet raise it at room temperature, by bringing the Curie point nearer. No such permittivity has a check against measurements.", "A finer k-mesh moved a soft mode's force constant by up to 0.1 eV/Å² in rutile, anatase and SrTiO₃, which is about 3% of a permittivity of 100, and 30% of one of 1,000. Equivalent axes can differ by as much. Four cases were repeated whole on finer meshes, which moved their gaps by under 1%.", "In the first 63 repeats in Quantum ESPRESSO, with other potentials, PBEsol's 1/ε differed by a median 3%. Soft crystals differed more: KTaO₃'s permittivity was about 330 here and 2,500 there, and BaO's 109 and 75.", "A doped cell is one arrangement, and not an average over them. So the arrangement, and the cell's shape, can decide the sign of a change, and of a trend with the share.", "The learned potential slightly favours polar forms. Of the first 135 cells that were searched again from another seed, two ended lower, by 1 and 4 meV per formula unit. "], "static_permittivity_normal_to_the_film": {"r²SCAN+rVV10": 154, "PBEsol": 202, "LDA": 152}, "static_permittivity_along_a_b_c": {"r²SCAN+rVV10": [127, 127, 154], "PBEsol": [141, 141, 202], "LDA": [127, 127, 152]}, "mean_static_permittivity": {"r²SCAN+rVV10": 136, "PBEsol": 161, "LDA": 135}, "principal_static_permittivities": {"r²SCAN+rVV10": [117, 138, 154], "PBEsol": [97.9, 184, 202], "LDA": [123, 131, 152]}, "optical_permittivity_along_a_b_c": {"PBEsol on the r²SCAN+rVV10 structure": [6.88, 6.88, 8.2], "PBEsol": [6.76, 6.76, 8.14], "LDA": [6.93, 6.93, 8.23]}, "normal to the film": {"static_permittivity's_numerical_range": {"r²SCAN+rVV10": [148, 161], "PBEsol": [192, 215], "LDA": [147, 158]}, "permittivity_between_fields_of_±1_MV_per_cm": {"r²SCAN+rVV10": 142, "PBEsol": 171, "LDA": 141}, "polarisation_gained_in_each_field_uC_per_cm2": {"r²SCAN+rVV10": [12.48, 12.48], "PBEsol": [15.06, 15.06], "LDA": [12.41, 12.41]}, "energy_stored_in_each_field_J_per_cm3": {"r²SCAN+rVV10": [5.98, 5.98], "PBEsol": [6.91, 6.91], "LDA": [5.94, 5.94]}}, "soft_mode_along_a_b_c_per_cm": {"r²SCAN+rVV10": [80, 80, 108], "PBEsol": [67, 67, 96], "LDA": [82, 82, 110]}, "its_share_of_the_ions'_permittivity": {"r²SCAN+rVV10": [0.22, 0.22, 0.45], "PBEsol": [0.34, 0.34, 0.57], "LDA": [0.18, 0.18, 0.4]}, "the_cell's_lowest_and_highest_optical_vibration_per_cm": {"PBEsol": [55, 799]}, "gap_eV": {"r²SCAN+rVV10": 2.23, "PBEsol": 1.87, "LDA": 1.8, "HSE06": 3.46, "dielectric-dependent hybrid": 3.13}, "dielectric-dependent_hybrid's_share_of_exact_exchange": 0.137, "space_group": {"r²SCAN+rVV10": "C2/m", "PBEsol": "C2/m", "LDA": "C2/m"}, "a_b_c_A": {"r²SCAN+rVV10": [4.564, 4.564, 2.945], "PBEsol": [4.576, 4.576, 2.936], "LDA": [4.533, 4.533, 2.916]}, "angles_deg": {"r²SCAN+rVV10": [90.0, 90.0, 89.8], "PBEsol": [90.0, 90.0, 89.7], "LDA": [90.0, 90.0, 89.9]}, "volume_per_formula_unit_A3": {"r²SCAN+rVV10": 30.67, "PBEsol": 30.74, "LDA": 29.95}, "mean_polar_shift_of_Ti_along_a_b_c_A": {"r²SCAN+rVV10": [0.0, 0.0, 0.0], "PBEsol": [0.0, 0.0, 0.0], "LDA": [0.0, 0.0, 0.0]}, "as_a_film": {"normal_along_a_b_c": [0.0, 0.0, 1.0], "mean_stress_in_the_plane_GPa": {"r²SCAN+rVV10": 0.0, "PBEsol": 0.0, "LDA": 0.0}, "energy_over_the_stress-free_cell_meV_per_formula_unit": {"r²SCAN+rVV10": 0.0, "PBEsol": 0.0, "LDA": 0.0}}, "what_explains_them_in_r²SCAN+rVV10": {"by_element": {"Ti": {"mean_bond_A": 1.95, "shortest_bond_A": 1.883, "coordination": 5.9, "largest_shift_A": 0.1, "mean_PBEsol_born_charge_along_a_b_c_e": [6.06, 6.06, 7.37]}, "Ge": {"mean_bond_A": 1.904, "shortest_bond_A": 1.888, "coordination": 6.0, "largest_shift_A": 0.0, "mean_PBEsol_born_charge_along_a_b_c_e": [4.86, 4.86, 5.39]}, "O": {"largest_shift_A": 0.06, "mean_PBEsol_born_charge_along_a_b_c_e": [-2.95, -2.95, -3.56]}}, "framework's_bonds": {"ideal": 48, "lost": 0, "new": 0}, "valence_edge": {"over_the_mean_potential_at_the_oxygen_cores_eV": 122.85, "elements'_shares": {"O": 0.98}}, "conduction_edge": {"over_the_mean_potential_at_the_oxygen_cores_eV": 125.07, "elements'_shares": {"Ti": 0.91, "O": 0.06}}}, "changes": {"from": "rutile TiO₂ with 1 Ge for Ti in 8 formula units, stress-free", "1000 over the mean static permittivity": {"r²SCAN+rVV10": 0.0, "PBEsol": 0.0, "LDA": 0.0, "methods_agree_on_the_sign": "too close to tell"}, "the gap, in eV": {"r²SCAN+rVV10": 0.0, "PBEsol": 0.0, "LDA": 0.0, "HSE06": 0.0, "dielectric-dependent hybrid": 0.0, "methods_agree_on_the_sign": "too close to tell"}}, "r²SCAN+rVV10_structure": {"cell_A": [[4.571, 4.571, -0.003], [4.557, -4.557, 0.0], [-4.562, -0.005, -5.888]], "fractional_positions": {"Ti": "0.3899 0.8747 0.7495; 0.8601 0.3753 0.7505; 0.2403 0.2500 0.5000; 0.6250 0.1250 0.2500; 0.0097 0.0000 0.0000; 0.7597 0.7492 0.4983; 0.4903 0.5008 0.0017", "Ge": "0.1250 0.6250 0.2500", "O": "0.3757 0.1800 0.7506; 0.3757 0.5706 0.7506; 0.0528 0.7456 0.4911; 0.4385 0.7453 0.4905; 0.1250 0.3243 0.2500; 0.1250 0.9257 0.2500; 0.1972 0.5044 0.0089; 0.8743 0.0700 0.7494; 0.8743 0.6794 0.7494; 0.5536 0.2503 0.5006; 0.9453 0.2515 0.5030; 0.6250 0.4282 0.2500; 0.3047 0.9985 0.9970; 0.6964 0.9997 0.9994; 0.6250 0.8218 0.2500; 0.8115 0.5047 0.0095"}}, "run_times": ["a search with the learned potential PET-MAD, 2 runs (24 atoms): 99 to 116 s each on 16 vCPUs (AMD EPYC, Intel Xeon).", "PBEsol relaxation in VASP, 6 runs (24 atoms): 171 to 441 s each on 16 vCPUs (AMD EPYC, Intel Xeon).", "PBEsol forces on displaced atoms in VASP, 8 runs (24 atoms): 934 to 1,264 s each on 16 vCPUs (AMD EPYC).", "r²SCAN+rVV10 relaxation in VASP, 4 runs (24 atoms): 723 to 2,184 s each on 16 vCPUs (AMD EPYC, Intel Xeon).", "PBEsol permittivity and Born charges by perturbation theory in VASP, 3 runs (24 atoms): 990 to 1,184 s each on 16 vCPUs (AMD EPYC, Intel Xeon).", "r²SCAN+rVV10 forces on displaced atoms in VASP, 8 runs (24 atoms): 444 to 1,169 s each on 16 vCPUs (AMD EPYC, Intel Xeon).", "r²SCAN+rVV10 forces on a crystal that slides across the grid in VASP, 2 runs (24 atoms): 332 to 386 s each on 16 vCPUs (AMD EPYC).", "r²SCAN+rVV10 relaxation under constant forces in VASP (24 atoms): 1,300 s on 16 vCPUs (AMD EPYC).", "r²SCAN+rVV10 levels on a fine mesh in VASP (24 atoms): 477 s on 16 vCPUs (AMD EPYC).", "PBEsol relaxation under constant forces in VASP (24 atoms): 538 s on 16 vCPUs (AMD EPYC).", "PBEsol levels on a fine mesh in VASP, 3 runs (24 atoms): 171 to 342 s each on 16 vCPUs (AMD EPYC, Intel Xeon).", "LDA relaxation in VASP, 2 runs (24 atoms): 297 to 371 s each on 16 vCPUs (AMD EPYC, Intel Xeon).", "LDA forces on displaced atoms in VASP, 4 runs (24 atoms): 382 to 1,066 s each on 16 vCPUs (AMD EPYC).", "LDA permittivity and Born charges by perturbation theory in VASP (24 atoms): 1,098 s on 16 vCPUs (AMD EPYC).", "LDA relaxation under constant forces in VASP (24 atoms): 213 s on 16 vCPUs (Intel Xeon).", "LDA levels on a fine mesh in VASP (24 atoms): 339 s on 16 vCPUs (AMD EPYC).", "HSE06 single point in VASP, 2 runs (24 atoms): 470 to 744 s each on 32 vCPUs (AMD EPYC, Intel Xeon).", "dielectric-dependent hybrid single point in VASP (24 atoms): 731 s on 32 vCPUs (AMD EPYC)."]}